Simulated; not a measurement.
{"formula": "CaMgNi", "space_group": "P-62m", "property": "optical response and colour of a metal", "method": {"name": "r²SCAN", "program": "dft", "known_error": "In our tests on 21 metals, its reflectance near 633 nm missed the measured one by 4 percentage points in the median, but by 19 to 28 in copper, TiN and AuAl₂, and in an earlier test by 38 in VN."}, "notes": ["The spectrum is that of independent particles, without local fields or spin–orbit coupling. The free electrons' damping isn't calculated, but taken as 0.1 eV. The transitions between bands are smeared by 0.1 eV, and their lifetimes, which would smooth peaks and dips, are left out.", "A reflectance is a flat surface's at normal incidence, and the colour is that of its mirror reflection in daylight. They and ε are means over polarisations. The film is free-standing and has that mean ε, and the sunlight is AM1.5G. The sphere is far smaller than the wavelength, and a value for a range is a mean over photon energy.", "The lowest plasmon is taken as the first energy at which ε₁ rises through zero with an ε₂ under 2, or under 5 if that zero is sharp. The strongest peak of energy loss can lie far higher. Over 8 eV ε₁ often grazes zero, so the plasmon can be many eV wide, and another zero could have counted. Its energy hasn't been tested against measurement."], "caution": "The crystal's structure or ground state is in some doubt; see the notes after the results.", "values": {"unscreened_plasma_energy_of_free_electrons_eV": 3.88, "least_unscreened_plasma_energy_over_polarisations_eV": 3.69, "polarisation_of_plasmon_and_onset": "none, as they are those of the mean ε", "lowest_plasmon_eV": 10.61, "interband_onset_eV": null, "reflectance_percent": {"450 nm": 67, "550 nm": 67, "633 nm": 66, "650 nm": 66}, "permittivity_at_633_nm": {"ε1": -11, "ε2": 18}, "interband_ε2": {"0.5 eV": 75, "0.75 eV": 49, "1 eV": 46, "1.25 eV": 31, "1.5 eV": 23, "2 eV": 17, "3 eV": 6.8, "5 eV": 2.2}, "plasmonic_quality_−ε1/ε2_at_633_nm": 0.6, "colour_CIELAB": {"L*": 85, "a*": 0, "b*": 0, "C*": 0}, "sunlight_absorbed_by_an_opaque_piece_percent": 31, "daylight_through_a_10_nm_film_percent": 27, "width_of_hyperbolic_range_eV": 0.0, "absorption_of_a_small_sphere_in_water_um2_per_um3": {"400 to 700 nm": 19, "700 to 1350 nm": 4.6}, "mean_interband_ε2_from_800_to_2500_nm": 42}, "structure": {"cell": {"a": 7.245, "c": 4.139}, "sites": [["Ca", "3f", 0.4137, 0, 0], ["Mg", "3g", 0.7577, 0, 0.5], ["Ni", "1a", 0, 0, 0], ["Ni", "2d", "1/3", "2/3", 0.5]], "relaxed_in": "r²SCAN", "starting_structure": "a calculated one from the Alexandria database"}, "ground_state": {"method": "r²SCAN", "program": "dft", "energy_above_hull_meV_per_atom": 77, "magnetic_order": "none"}, "notes_on_the_results": {"notes": ["The free electrons' plasma energy is 3.88 eV (4.0 across c and 3.7 along c). With the transitions between bands, the lowest plasmon lies at 10.61 eV, where the mean ε₁ rises through zero and ε₂, with the free electrons' part, is 0.66. By axis, the lowest plasmons are: none under 8 eV across c and 6.74 eV along c.", "Up to 8 eV, the mean ε₂ of the transitions between bands has a local peak of 2.2 at 7.0 eV. It is already over 1 at 0.3 eV, the lowest energy that is looked at, so no onset is given. A clear window, in which it stays under 1 just above the plasmon, is looked for only where the plasmon lies under 5 eV.", "The absorption of a small sphere of it in water has no strong, clear peak between 0.5 and 5 eV, but rises to 196 μm² per μm³ by 5 eV. The sphere's plasmon needs ε₁ near −3.5 and a small ε₂.", "From 6.74 eV to 6.81 eV, ε₁ is negative for one polarisation and positive for another. But to count as hyperbolic it has to be larger in size than ε₂ in both, and no such range is 0.05 eV wide. Within that stretch it comes nearest at 6.76 eV, where ε is −0.09 + 2.0i across c and 0.01 + 2.0i along c.", "The remaining notes are on the crystal's structure and ground state.", "Another structure of this formula, one built by analogy with a form of CaMgPd, in space group Pnma, lies 9 meV per atom below the crystal."]}, "run_times": {"this_property": ["r²SCAN single point with independent-particle optics (9 atoms, 396 k-points, 143 bands, k·p interpolation between the k-points): 85 s on 4 vCPUs (AMD EPYC)."]}}